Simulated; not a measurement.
{"formula": "RaRhF5", "space_group": "Immm", "property": "refractive index and optical absorption", "method": {"name": "r²SCAN by independent particles, moved to HSE06's gap, without excitons, local fields, phonons or spin–orbit coupling", "program": "dft"}, "notes": ["The onsets share the error of HSE06's gap. In our tests on 13 compounds of Ru, Rh or Os without moments, to which it gave under 2.3 eV, HSE06's gap was always wider than the measured one, by 0.35 eV on average.", "Coordinates of k are in the reciprocal axes of the conventional cell.", "The remaining notes are on the crystal's structure and ground state.", "Nearly all the compounds of Ra from which the hull is built are copies of like elements' compounds, so a missing competing phase is likelier than usual."], "caution": "Some of these results are doubtful; see the notes after them.", "structure": {"cell": {"a": 4.137, "b": 6.049, "c": 8.399}, "sites": [["Ra", "2a", 0, 0, 0], ["Rh", "2c", 0.5, 0.5, 0], ["F", "2d", 0.5, 0, 0.5], ["F", "8l", 0, 0.2471, 0.3485]], "relaxed_in": "r²SCAN", "starting_structure": "a guess, made by putting other elements into another crystal's structure, with its cell estimated from like compounds, by learned potentials and a fit to DFT's volumes"}, "values": {"refractive_index_at_long_wavelengths": 1.69, "electronic_permittivity": 2.85, "refractive_index_at_589_nm": 1.72, "refractive_index_at_589_nm_by_polarisation": {"along a": 1.73, "along b": 1.75, "along c": 1.67}, "birefringence_at_long_wavelengths": 0.077, "birefringence_at_589_nm": 0.083, "abbe_number": null, "onset_of_direct_absorption_at_1_per_μm_eV": 2.57, "onset_above_band_gap_eV": 0.29, "onset_of_direct_absorption_at_10_per_μm_eV": 6.98, "direct_absorption_at_589_nm_per_μm": 0, "efficiency_of_an_ideal_solar_cell_0.5_μm_thick_by_direct_absorption_percent": 8.0}, "ground_state": {"method": "r²SCAN", "program": "dft", "energy_above_hull_meV_per_atom": 18, "magnetic_order": "none"}, "notes_on_the_results": {"notes": ["The shift to HSE06's gap, of 1.83 eV, is probably set by d or f levels. It would then be false for the other transitions, and this spectrum far from the real one.", "Every transition is moved up by 1.83 eV, which makes the least direct gap 2.53 eV, as in HSE06. The band gap in HSE06 is 2.29 eV, and without phonons nothing is absorbed between the two.", "The transition across r²SCAN's least direct gap, at a point near k = (0, 0.66, 0), is forbidden or nearly so: its Kane energy 2|p|²/m is under 0.01 eV. No transition at that point up to 3.0 eV higher has a mean Kane energy of 1 eV.", "Some polarisation reaches 1 per μm at 2.54 eV, but from 3.82 to 4.89 eV none does, and only at 5.10 eV do they all. By axis, it is first reached at 2.54 eV along a, 5.00 eV along b and 4.89 eV along c. In between, the strongest absorption falls back to 0.31 per μm, at 4.49 eV.", "Up to 10 eV, the mean ε₂, smoothed by 0.1 eV, has peaks of 0.26 at 2.8 eV, 1.6 at 7.6 eV and 4.8 at 8.5 eV.", "The mean index rises by 0.0769 from 656 to 486 nm, for an Abbe number of 9.4, which doesn't count, since the crystal absorbs at or near those wavelengths.", "Sunlight (AM1.5G) offers 9.2 mA/cm² above the band gap of 2.29 eV, of which a film 500 nm thick on a mirror, with no reflection at its front, absorbs 4.4 by direct transitions. With only the radiative loss of a perfect absorber with that gap, a film's efficiency would be 8.0%. That is as uncertain as the absorption near the edge.", "The shift exceeds the gap that it corrects, so the strength of the absorption near the edge is uncertain.", "A weaker band lies below the main absorption, and the onset at 1 per μm may be either's.", "The remaining notes are on the crystal's structure and ground state.", "The crystal's relaxation began in space group C2/c with 14 atoms in the primitive cell, and ended within 0.03 Å of the higher symmetry of space group Immm.", "In r²SCAN, a gap as narrow as this crystal's is often half the real one, or less."], "on_the_method": {"known_error": "In our test on pyrite, in which so large a shift was set by d levels, this method put the edge of absorption over 1 eV too high."}}, "run_times": {"this_property": ["HSE06 single point with band energies (7 atoms, 192 k-points, bands at 6 k-points): 22 s on 16 vCPUs (Intel Xeon).", "r²SCAN single point with independent-particle optics, 2 runs (7 atoms, 288 k-points): 20 s (1 k-point for the optics, 20 empty bands) and 6.0 min (33 empty bands, k·p interpolation between the k-points) on 4 vCPUs (Intel Xeon).", "Together these used 31 vCPU-minutes."]}}